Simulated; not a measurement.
{"formula": "Cu2MgSiS4", "space_group": "Pmn2_1", "property": "point defect", "of": {"defect": "Al on Mg's site"}, "method": {"name": "r²SCAN supercell at one k-point, searched from several starting structures in PBEsol, corrected for its size, and set against HSE06's band edges", "program": "VASP 6.6.1, with our DFT code for the band edges and the permittivity, and pydefect 0.10.1 for the correction", "known_error": "Twenty donors' levels were 0.15 eV from measured ones on average, but the seven deeper than 0.1 eV were 0.4 off and the worst 1.4; formation energies were 0.5 eV off for Schottky and Frenkel pairs, nearly all in halides, and a like calculation of neutral oxygen vacancies was 0.8 eV off."}, "notes": ["Charges from +1 to −3 were calculated, in a supercell of 64 atoms whose images lie 11.7 Å apart. There, at one mean-value k-point, away from Γ, VASP relaxed 18 defect structures with PBEsol, and then, with r²SCAN, the best at each charge that the defect held. A relaxation stops, often at its first step in the second functional, once it is predicted to gain under 4 meV more in the first or 8 meV in the second, and that gain is counted. One that runs out of steps may have up to 50 meV left. The size correction (after Kumagai and Oba) uses a static permittivity of 7.8 to 8.3 by axis.", "The remaining notes are on the crystal's structure and ground state.", "r²SCAN puts Cu's and Ag's filled d levels too high, so such a compound's gap is typically 0.6 to 1.1 eV too narrow, and can close."], "caution": "Some of these results are doubtful; see the notes after them.", "structure": {"cell": {"a": 7.543, "b": 6.406, "c": 6.17}, "sites": [["Cu", "4b", 0.2479, 0.1766, 0], ["Mg", "2a", 0, 0.3439, 0.4897], ["Si", "2a", 0, 0.678, 0.9919], ["S", "2a", 0, 0.3587, 0.889], ["S", "2a", 0, 0.6953, 0.3389], ["S", "4b", 0.2284, 0.8379, 0.8691]], "relaxed_in": "r²SCAN", "starting_structure": "a measured one from the Crystallography Open Database"}, "values": {"host_band_gap_eV": 3.06, "stable_charges": null, "transition_levels": [{"charges": "+1/0", "above_valence_band_eV": null, "below_conduction_band_eV": null}, {"charges": "0/-1", "above_valence_band_eV": null, "below_conduction_band_eV": null}, {"charges": "-1/-3", "above_valence_band_eV": 3.02, "below_conduction_band_eV": 0.05}], "formation_energy_with_fermi_level_at_valence_band_top_eV": {"+1": -0.17, "0": null, "-1": 4.82, "-2": 7.86, "-3": 10.85}, "formation_energy_with_fermi_level_in_mid_gap_eV": null, "growth_for_these_energies": {"favours_the_defect": "most", "chemical_potentials_from_elements_at_0_K_eV": {"Al": -2.14, "Mg": -2.5}, "in_equilibrium_with": ["elemental Cu", "solid Mg₂SiS₄ from the Materials Project", "solid CuAlS₂ from the Materials Project", "solid Cu₅Si₂S₇ (structure by analogy)"]}, "unpaired_electrons": {"+1": 0, "0": 1, "-1": 0, "-3": 0}}, "ground_state": {"method": "r²SCAN", "program": "our DFT code", "energy_above_hull_meV_per_atom": 2, "magnetic_order": "none"}, "notes_on_the_results": {"notes": ["Aligned by the mean electrostatic potential, HSE06's valence-band top lies 0.77 eV below r²SCAN's, and its conduction-band bottom 0.07 eV above r²SCAN's, whose gap is 2.22 eV with the supercell's settings. Unless it is said below, a deep level stays put while those edges move, so its depth changes by that edge's shift.", "The charges' crossing (+1/−1) lies 2.50 eV above the valence-band top. The level (−1/−3) takes more than one electron at once, but there the charge −2 lies 0.02 eV higher, so near that a negative U isn't shown.", "At a charge of +1, it has 4 S at 2.29 to 2.33 Å, where Mg had 4 S at 2.44 to 2.47 Å. At a charge of −1, it has 3 S at 2.31 to 2.35 Å, 1 Si at 2.38 Å and 1 Cu at 2.80 Å, where Mg had 4 S at 2.44 to 2.47 Å (of which 1 S is now 3.57 Å away), and lies 1.2 Å off the site. At a charge of −3, it has 3 S at 2.24 to 2.45 Å, 1 Cu at 2.32 Å and 1 Si at 2.73 Å, where Mg had 4 S at 2.44 to 2.47 Å (of which 1 S is now 2.78 Å away), and lies 0.6 Å off the site, and one Cu atom has moved 1.1 Å towards the defect's site. At a charge of 0 the defect has the localised electron. 27% of its orbital is on one Si, with 23% in all on two S and 8% on one Al nearby. The Si's 4 bonds to S, of 2.13 to 2.21 Å, lengthen by between 0.05 and 0.12 Å.", "These energies put the crystal 2 meV per atom above its competing phases of other formulas, which is within the functional's error, so it is taken as level with them, which narrows the chemical potentials' range or fixes them.", "The following capture's numbers are only for information, and aren't settled, since the energy of one of its two charges isn't. At a charge of 0 the defect can capture a hole from the valence-band top, which frees 2.19 eV. The atoms then move, by 2.5 amu^½ Å in mass-weighted distance, and give 0.50 eV to phonons, so the emission peaks at 1.69 eV. Of that relaxation, 0.08 eV is the correction for the cell's size, mostly for the ions' polarisation beyond it. The motion and its forces are only those within the cell. By the forces that set off that motion, the phonons' mean energy is 38 meV, and so the Huang–Rhys factor is 13. That makes the band 0.32 eV wide at half its height in the cold, and 0.41 eV at 300 K. The two states' parabolas cross 1.4 eV up, which is the classical barrier to capture without light. Any error in HSE06's gap passes into these energies.", "That near the conduction-band bottom, and at so high a charge, (−1/−3) may not lie in the gap at all, given the error of the correction for the cell's size.", "At a charge of 0 the electron is loosely trapped. In our tests such ones came out up to 1.1 eV deeper than in HSE06, so that charge's energy and levels aren't settled. That charge may be the lowest in mid-gap, so the energy there isn't settled.", "These numbers aren't settled, and are only for information. The charges that came out stable are +1, 0, −1 and −3. With the Fermi level at the valence-band top, the formation energy came out at 2.02 eV at a charge of 0. A localised carrier's energy is from an orbital of the distorted cell without it, and moves with its band edge from r²SCAN to HSE06. Counted from the valence-band top, the runs put the level (+1/0) at 2.19 eV and the level (0/−1) at 2.80 eV. In mid-gap the formation energy came out at 1.36 eV.", "With the Fermi level less than 0.17 eV above the valence-band top its energy is below zero, so it would form until it had pushed the Fermi level back.", "The level (−1/−3) lies inside r²SCAN's own conduction band, and would leave the gap if it moved with that edge to HSE06's. This Al has its usual valence at a charge of +1, so at −3 the last electrons may be trapped on the host's atoms beside it. Only the nearest neighbours are listed, so longer bonds may be left out. HSE06 often makes so wide a gap too narrow, by a few tenths of an eV or, in the widest, by over 2 eV, so levels may lie further from one edge or both than is given, and one just inside the true gap may be missed. The edges' error also passes into the formation energies of charged states, and of those with a shallow or localised carrier."]}, "run_times": {"this_property": ["Our DFT code, r²SCAN single point (16 atoms, 36 k-points): 9 s on 4 vCPUs (AMD EPYC).", "Our DFT code, HSE06 single point with band energies (16 atoms, 36 k-points, bands at 3 k-points): 84 s on 16 vCPUs (AMD EPYC).", "Our DFT code, r²SCAN single point with band energies (16 atoms, 64 k-points, bands at 4 k-points): 11 s on 4 vCPUs (AMD EPYC).", "Our DFT code, r²SCAN DFPT Γ-point phonons, permittivity and Born charges with their ground state (16 atoms, 54 k-points, further k-points of its own for the field's response): 63 s on 16 vCPUs (AMD EPYC).", "pydefect, finite-size charge corrections, 25 runs: 2 to 4 s each on 4 vCPUs (AMD EPYC), summing to 64 s.", "Its runs, timed or not, include those on the perfect crystal, and any on an element, but not those behind its hull of competing phases."]}}